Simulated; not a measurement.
{"formula": "HgCl", "space_group": "I4/mmm", "property": "band gap", "method": {"name": "HSE06, without phonons or spin–orbit coupling, but for the values that name the coupling", "program": "dft", "known_error": ""}, "notes": ["HSE06's band edges were sought on its k-mesh, at points where the ground state's bands lie at or near their edges, and where its own levels pointed to a narrower gap. So a place that symmetry doesn't fix is usually taken from those bands, and is only rough.", "The change that spin–orbit coupling makes to the gap is from HSE06 made self-consistent with it.", "Coordinates of k are in the reciprocal axes of the conventional cell."], "values": {"band_gap_eV": 3.31, "gap_type": "indirect", "valence_top_at": "zone-boundary point k = (0.5, 0, 0.5)", "conduction_bottom_at": "near k = (0, 0, 0.67)", "least_direct_gap_eV": 3.93, "least_direct_gap_at": "near k = (0, 0, 0.85)", "band_gap_with_spin_orbit_eV": 3.32, "least_direct_gap_with_spin_orbit_eV": 3.98}, "measured": ["Measured: band gap 3.5 eV."], "structure": {"cell": {"a": 4.411, "c": 11.015}, "sites": [["Hg", "4e", 0, 0, 0.1161], ["Cl", "4e", 0, 0, 0.3389]], "relaxed_in": "r²SCAN+rVV10", "starting_structure": "a measured one from the Crystallography Open Database"}, "ground_state": {"method": "r²SCAN+rVV10", "program": "dft", "energy_above_hull_meV_per_atom": 0, "band_gap_eV": 2.67, "band_gap_with_spin_orbit_eV": 2.67, "magnetic_order": "none"}, "run_times": {"this_property": ["HSE06 single point with band energies, 2 runs (4 atoms): 5 s (32 k-points, bands at 3 k-points) and 8 s (75 k-points, bands at 5 k-points) on 16 vCPUs (AMD EPYC).", "HSE06+SOC single point with band energies (4 atoms, 32 k-points, bands at 3 k-points): 25 s on 16 vCPUs (AMD EPYC).", "Together these used 10 vCPU-minutes."]}}